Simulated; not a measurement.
{"formula": "Ba3SrMo4O16", "space_group": "P1", "property": "large polarons", "method": {"name": "r²SCAN, by Fröhlich's model and Feynman's solution of it, from the band masses, the Born charges and the vibrations at Γ", "program": "dft", "known_error": "In our tests on six simple semiconductors and halides, the electrons' coupling lay within 20% of the value that follows from measurements in five (listed by Devreese, arXiv:cond-mat/0004497) and was half of it in CuCl (whose measured phonon we took from memory), and holes, edges of d or f bands and compounds of Pb, Bi or Po weren't tested."}, "notes": ["Masses are in electron masses, at the polar phonons' energy from each band edge, and α is the Fröhlich coupling. The model leaves out short-range forces, which can trap a carrier whatever its α.", "The remaining notes are on the crystal's structure and ground state.", "In a wide-gap oxide of Ti, V, Nb, Ta, Mo or W, the gap in r²SCAN is typically 0 to 15% below the measured edge of absorption, by our tests."], "values": {"electron_frohlich_coupling": 6.44, "electron_polaron_binding_meV": null, "electron_polaron_mass_m_e": null, "hole_frohlich_coupling": 7.94, "hole_polaron_binding_meV": null, "hole_polaron_mass_m_e": null, "mean_longitudinal_polar_phonon_meV": 41}, "structure": {"cell": {"a": 5.561, "b": 7.418, "c": 10.814, "alpha": 72.61, "beta": 75.07, "gamma": 68}, "sites": [["Ba", "1a", 0, 0, 0], ["Ba", "1a", 0.0032, 0.5022, 0.4957], ["Ba", "1a", 0.7504, 0.6244, 0.8725], ["Sr", "1a", 0.7507, 0.1268, 0.3742], ["Mo", "1a", 0.2505, 0.3705, 0.1279], ["Mo", "1a", 0.2509, 0.8815, 0.6182], ["Mo", "1a", 0.5009, 0.755, 0.2526], ["Mo", "1a", 0.5023, 0.2474, 0.743], ["O", "1a", 0.0366, 0.1095, 0.5401], ["O", "1a", 0.0513, 0.6073, 0.0522], ["O", "1a", 0.081, 0.1981, 0.1547], ["O", "1a", 0.1098, 0.6926, 0.6445], ["O", "1a", 0.1848, 0.8163, 0.3503], ["O", "1a", 0.19, 0.3037, 0.8444], ["O", "1a", 0.2941, 0.8854, 0.774], ["O", "1a", 0.3152, 0.3676, 0.2806], ["O", "1a", 0.461, 0.7572, 0.0948], ["O", "1a", 0.4605, 0.2431, 0.5867], ["O", "1a", 0.5539, 0.3141, 0.0201], ["O", "1a", 0.5649, 0.8333, 0.5175], ["O", "1a", 0.6545, 0.4285, 0.7215], ["O", "1a", 0.6596, 0.9318, 0.2333], ["O", "1a", 0.6961, 0.5156, 0.3288], ["O", "1a", 0.7055, 0.0152, 0.8218]], "relaxed_in": "r²SCAN", "starting_structure": "a calculated one from the Materials Project"}, "ground_state": {"method": "r²SCAN", "program": "dft", "energy_above_hull_meV_per_atom": 5, "magnetic_order": "none"}, "notes_on_the_results": {"notes": ["ε∞ is 3.40 and ε₀ is 9.46, and 1/ε∞ − 1/ε₀, as a mean over directions, is 0.188. The longitudinal polar modes that screen most lie between 20 and 113 meV. One mean stands for them only roughly.", "Electrons: the conductivity mass is 2.7, and α uses ⟨√m⟩² = 3.2. Summed over the polar modes, α is 6.44, and with a mean phonon of 42 meV the length √(ħ/2mω) is 5.4 Å. The polaron is bound by 304 meV, and its mass is 61. With the band's anisotropy, the coupling is taken to add to the polaron's mass as α = 7.59 would in a round band. By direction and band, the masses run from about 1.9 to 16 or more, so one mass stands for them only roughly. The polaron's binding and mass count as no value, since so strongly coupled a carrier may well trap itself and hop, which a large polaron's model doesn't describe. Another valley, 0.12 eV further from the gap, is left out.", "Holes: the conductivity mass is 4.4, and α uses ⟨√m⟩² = 4.7, over 2 bands. Summed over the polar modes, α is 7.94, and with a mean phonon of 41 meV the length √(ħ/2mω) is 4.4 Å. The polaron is bound by 398 meV, and its mass is 290. With the band's anisotropy, the coupling is taken to add to the polaron's mass as α = 9.07 would in a round band. The bands' mixing, which is left out, would make the polaron heavier. By direction and band, the masses run from about 1.7 to 11 or more, so one mass stands for them only roughly. The polaron's binding and mass count as no value, since so strongly coupled a carrier may well trap itself and hop, which a large polaron's model doesn't describe."]}, "run_times": {"this_property": ["r²SCAN DFPT Γ-point phonons, permittivity and Born charges with their ground state (24 atoms, 24 k-points, further k-points of its own for the field's response): 73 s on 16 vCPUs (AMD EPYC).", "r²SCAN single point with band energies, 4 runs (24 atoms, 24 k-points): from 17 s to 32 s (both of those: bands at 30 k-points) on 16 vCPUs, summing to 98 s.", "Together these used 46 vCPU-minutes."]}}